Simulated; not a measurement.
{"formula": "BaIrCuGa", "space_group": "R3m", "property": "electric field gradients and quadrupole couplings", "method": {"name": "r²SCAN", "program": "dft", "known_error": "These runs use's own PAW data, which differ from the ground state's."}, "notes": ["The gradients are for atoms at rest. Vzz is the tensor's principal value of largest size. A coupling is the size of eQVzz/h, for the isotope's tabulated quadrupole moment Q (Stone, IAEA, INDC(NDS)-0833, 2021).", "Spin–orbit coupling is left out, which can move the gradients at and beside Ir. In our tests it moved some heavy elements' by next to nothing, and Bi's in Bi₂Se₃ by over half."], "caution": "Some of these results are doubtful; see the notes after them.", "values": {"sites": {"Ba": {"Vzz_1e21_V_per_m2": -17.3, "asymmetry": 0.0, "isotope": "137Ba", "quadrupole_coupling_size_MHz": 99.0, "highest_NQR_line_MHz": 49.5}, "Ir": {"Vzz_1e21_V_per_m2": 28.6, "asymmetry": 0.0, "Vzz_axis": "along c", "isotope": "191Ir", "quadrupole_coupling_size_MHz": 565, "highest_NQR_line_MHz": 282}, "Cu": {"Vzz_1e21_V_per_m2": 7.0, "asymmetry": 0.0, "isotope": "63Cu", "quadrupole_coupling_size_MHz": 37.3, "highest_NQR_line_MHz": 18.6}, "Ga": {"Vzz_1e21_V_per_m2": 14.4, "asymmetry": 0.0, "isotope": "69Ga", "quadrupole_coupling_size_MHz": 59.7, "highest_NQR_line_MHz": 29.9}}}, "structure": {"cell": {"a": 4.351, "c": 16.766}, "sites": [["Ba", "3a", 0, 0, 0], ["Ir", "3a", 0, 0, 0.19], ["Cu", "3a", 0, 0, 0.8172], ["Ga", "3a", 0, 0, 0.5146]], "relaxed_in": "r²SCAN", "starting_structure": "a calculated one from the Alexandria database"}, "ground_state": {"method": "r²SCAN", "program": "dft", "energy_above_hull_meV_per_atom": 47, "magnetic_order": "none"}, "notes_on_the_results": {"notes": ["By Löwdin's projections in the DFT code, Ir's d orbitals hold 8.26 electrons, and dxy + dx²−y² − (dxz + dyz)/2 − dz² is −0.17, with z along the axis of Vzz. These counts move charge from anions to cations, so they compare only between sites with like neighbours, and to about 0.03 electron. A positive imbalance makes Vzz more positive, but uneven p orbitals, which aren't counted, often outweigh it.", "The gradient at Ir is less sure than the known error says.", "At Ba, Cu and Ga, a coarser mesh of k-points may change the gradient by up to a quarter, or by 0.04 × 10²¹ V/m² where it is small."]}, "run_times": {"this_property": ["r²SCAN single point with electric field gradients (4 atoms, 12,544 k-points): 3.1 min on 4 vCPUs (Intel Xeon).", "r²SCAN single point with electric field gradients on a coarser k-mesh as a check (4 atoms, 5,324 k-points): 45 s on 4 vCPUs (Intel Xeon).", "r²SCAN single point (4 atoms, 2,560 k-points): 41 s on 4 vCPUs (AMD EPYC).", "Together these used 18 vCPU-minutes."]}}